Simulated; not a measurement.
{"formula": "La2GaSi3", "space_group": "Imm2", "property": "Bader charges", "method": {"name": "r²SCAN, with Bader's analysis of the density", "program": "our DFT code", "known_error": "In our tests on over 100 crystals, our DFT code's and VASP's mean charges of an element differed by 0.01 e in the median, and by about 0.3 e at most, in perchlorates, where our DFT code's match a calculation with all the electrons."}, "notes": ["Sites are numbered by element in the order of the structure's list, and are given only where an element's atoms differ by 0.05 e or more.", "A Bader charge is not an oxidation state: in a salt it's usually smaller, and in an alloy it also counts how the atoms share the space.", "Our own script averages the atoms' charges, and gives any maximum of the density on a bond between two like atoms of a non-metal or metalloid to those atoms.", "Electrons between the atoms, as in an electride, count as an atom's unless the density has a maximum there."], "structure": {"cell": {"a": 4.333, "b": 4.387, "c": 13.997}, "sites": [["La", "2a", 0, 0, 0], ["La", "2b", 0, 0.5, 0.2443], ["Ga", "2a", 0, 0, 0.4138], ["Si", "2a", 0, 0, 0.5849], ["Si", "2b", 0, 0.5, 0.6617], ["Si", "2b", 0, 0.5, 0.8287]], "relaxed_in": "r²SCAN", "starting_structure": "a calculated one, made by putting other elements into a structure from the Materials Project or the Crystallography Open Database and relaxing it with the learned potential PET-OMat"}, "values": {"mean_charges_e": {"La": 1.42, "Ga": -0.52, "Si": -0.77}, "charges_of_unlike_sites_e": {"Si1": -0.79, "Si2": -0.71, "Si3": -0.81}, "mean_basin_volumes_Å3": {"La": 22.7, "Ga": 21.0, "Si": 22.2}}, "ground_state": {"method": "r²SCAN", "program": "our DFT code", "energy_above_hull_meV_per_atom": 0, "magnetic_order": "none"}, "run_times": {"this_property": ["Our DFT code, r²SCAN single point with Bader charges (6 atoms, 720 k-points): 34 s on 4 vCPUs (AMD EPYC)."]}}